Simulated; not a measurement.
{"formula": "HfNbBi", "space_group": "C2/m", "property": "orbital make-up of the electronic states", "method": {"name": "r²SCAN, with Löwdin's projections of the states", "program": "our DFT code", "known_error": "In our tests on 61 crystals, our DFT code and VASP agreed within 0.05 eV on a centre and 1 point on a share nine times in ten, but another choice of orbitals often changes a share by 10 to 60% of itself, and typically moves a centre by 0.1 eV, or by 0.3 for an early metal's d and 0.7 for a metal's p."}, "notes": ["Our DFT code projects the states on free atoms' orbitals, made orthogonal by Löwdin's method, and our own script averages over energy, so counts and shares are approximate.", "A shell's centre is the mean energy of the middle 80% of its filled states, over all its element's atoms, and its marks are the means around their 10% and 90% points. Its count includes its share of the bonds, so a formally empty shell has one too.", "Energies are from the Fermi level, and states are counted down to −17 eV. A shell may have gaps between its marks, so its centre is a mean and needn't be a level. Weight in a distant band can pull a mark far out, and the centre too.", "Densities of states are of both spins, and are converged to about 5%, except beside narrow peaks and in dips. Those at the Fermi level are averaged over about 0.1 eV, so beside a steep edge they take in its tail.", "The rest of the states lies in shells that aren't named, such as most elements' outer s, or in no orbital, as between the atoms. Most metals' empty p shells aren't projected on, so their neighbours' counts and shares take in part of that weight.", "These states are calculated without spin–orbit coupling, which would split Bi 6p and Hf 5d."], "structure": {"cell": {"a": 10.818, "b": 3.628, "c": 7.616, "beta": 108.8}, "sites": [["Hf", "4i", 0.0825, 0, 0.2153], ["Nb", "4i", 0.3599, 0, 0.054], ["Bi", "4i", 0.1634, 0, 0.6562]], "relaxed_in": "r²SCAN", "starting_structure": "a calculated one from the Alexandria database"}, "values": {"filled_shells": {"Hf 5d": {"electrons_per_atom": 2.9, "centre_eV": -1.68, "lower_mark_eV": -4.7, "upper_mark_eV": -0.3}, "Nb 4d": {"electrons_per_atom": 4.4, "centre_eV": -1.62, "lower_mark_eV": -3.8, "upper_mark_eV": -0.4}, "Bi 6s": {"electrons_per_atom": 1.7, "centre_eV": -11.2, "lower_mark_eV": -12.1, "upper_mark_eV": -7.0}, "Bi 6p": {"electrons_per_atom": 3.4, "centre_eV": -2.94, "lower_mark_eV": -4.8, "upper_mark_eV": -0.9}}, "states_at_the_fermi_level_per_eV_per_atom": 0.7, "mean_states_per_eV_per_atom_in_ranges_from_the_fermi_level": {"−1.5 to 0 eV": 1.06, "−0.3 to 0 eV": 0.83, "0 to 0.3 eV": 0.48, "0 to 1.5 eV": 0.59}, "shares_at_the_fermi_level_percent": {"Nb 4d": 41, "Hf 5d": 37, "Bi 6p": 12, "Bi 6s": 1, "the rest": 9}, "states_at_the_fermi_level_per_eV_per_atom_of_its_element": {"Hf 5d": 0.78, "Nb 4d": 0.87, "Bi 6s": 0.013, "Bi 6p": 0.25}}, "ground_state": {"method": "r²SCAN", "program": "our DFT code", "energy_above_hull_meV_per_atom": 64, "magnetic_order": "none"}, "notes_on_the_results": {"notes": ["Within 1.5 eV of the Fermi level the density of states, per eV and atom and averaged over about 0.1 eV, is highest (1.44) at −1.30 eV. It stays above half of that from −2.43 to −0.03 eV, which reaches beyond those 1.5 eV. Within 1.5 eV of the Fermi level it is lowest (0.38) at +0.65 eV."]}, "run_times": {"this_property": ["Our DFT code, r²SCAN single point with density of states (6 atoms, 500 k-points, 3,249-point k-mesh for the density of states): 23 s on 16 vCPUs (AMD EPYC)."]}}